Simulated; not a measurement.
{"formula": "C7H7N3O2", "space_group": "Pc", "property": "refractive index and optical absorption", "method": {"name": "r²SCAN+rVV10 by independent particles, moved to HSE06's gap, without excitons, local fields, phonons or spin–orbit coupling", "program": "dft", "known_error": "In our tests on three crystals of molecules or rare-gas atoms the refractive index was 6 to 9% too high, partly because their relaxed cells are denser than the measured ones."}, "notes": ["Local fields, which are strong in a molecule or a molecular ion, would lower the index most along its bonds, and can halve the birefringence, though they hardly changed a carbonate's.", "The onsets rest on HSE06's gap, which is too narrow in such crystals, and leave out excitons, which lower a real edge and so take back much of that error, or reverse it. In our two tests, that gap lay 0.3 and 0.4 eV above the measured edge of absorption.", "Coordinates of k are in the reciprocal axes of the conventional cell."], "caution": "The crystal's structure or ground state is in some doubt; see the notes after the results.", "values": {"refractive_index_at_long_wavelengths": 2.19, "electronic_permittivity": 5.01, "refractive_index_at_589_nm": 3.41, "refractive_index_at_589_nm_by_polarisation": {"at 24° from a": 1.74, "along b": 3.57, "at 17° from c": 4.91}, "birefringence_at_long_wavelengths": 1.073, "birefringence_at_589_nm": 3.169, "abbe_number": null, "onset_of_direct_absorption_at_1_per_μm_eV": 2.15, "onset_above_band_gap_eV": 0.01, "onset_of_direct_absorption_at_10_per_μm_eV": 2.18, "direct_absorption_at_589_nm_per_μm": 0, "efficiency_of_an_ideal_solar_cell_0.5_μm_thick_by_direct_absorption_percent": 14.8}, "structure": {"cell": {"a": 3.653, "b": 6.288, "c": 15.122, "beta": 97.52}, "sites": [["C", "2a", 0, -0.0072, 0], ["C", "2a", 0.035, 0.2045, 0.8395], ["C", "2a", 0.1261, 0.1157, 0.431], ["C", "2a", 0.1433, 0.0084, 0.3508], ["C", "2a", 0.7716, 0.3109, 0.0669], ["C", "2a", 0.8925, 0.2076, 0.9912], ["C", "2a", 0.9072, 0.3104, 0.9089], ["H", "2a", 0.0464, 0.2822, 0.7761], ["H", "2a", 0.2185, 0.2787, 0.4389], ["H", "2a", 0.4772, 0.2612, 0.6348], ["H", "2a", 0.5189, 0.506, 0.6884], ["H", "2a", 0.7532, 0.2145, 0.1262], ["H", "2a", 0.8126, 0.4731, 0.9001], ["H", "2a", 0.9828, 0.0875, 0.5627], ["O", "2a", 0.3248, 0.0175, 0.2108], ["O", "2a", 0.3407, 0.3116, 0.2864], ["N", "2a", 0.277, 0.1179, 0.2789], ["N", "2a", 0.593, 0.4069, 0.6402], ["N", "2a", 0.6876, 0.4887, 0.5657]], "relaxed_in": "r²SCAN+rVV10", "starting_structure": "a measured one from the Crystallography Open Database"}, "ground_state": {"method": "r²SCAN+rVV10", "program": "dft", "energy_above_hull_meV_per_atom": 419, "magnetic_order": "none"}, "notes_on_the_results": {"notes": ["Every transition is moved up by 0.60 eV, which makes the least direct gap 2.15 eV, as in HSE06. That is also its band gap, to within 0.02 eV.", "The transition across r²SCAN+rVV10's least direct gap, at the zone-boundary point k = (0.5, 0, 0), is weak: its Kane energy 2|p|²/m is 0.76 eV, as a mean over polarisations. No transition at that point up to 3.0 eV higher has a mean Kane energy of 1 eV. But absorption is strong just above that gap, so the transition across the least direct gap doesn't describe the edge.", "Some polarisation reaches 1 per μm at 2.15 eV, and at 2.25 eV all of them do, a spread of 0.10 eV. The first polarisation lies at 8° from c and the last at 19° from a, 86° apart.", "Up to 9 eV, the mean ε₂, smoothed by 0.1 eV, has 6 peaks, of which the lowest in energy and the most prominent are 16 at 2.4 eV, 2.5 at 4.6 eV, 2.5 at 5.2 eV and 2.6 at 6.9 eV.", "The mean index doesn't rise from 656 nm to 486, where it is 2.78 and 2.60, so it has no Abbe number.", "The mean indices, the absorption, its onsets and the efficiency are from n and k averaged over the three principal polarisations, whose permittivities are the eigenvalues of the complex tensor. The electronic permittivity is the mean of those eigenvalues in the static limit, and so needn't be the mean index squared.", "Sunlight (AM1.5G) offers 11.8 mA/cm² above the band gap of 2.14 eV, of which a film 500 nm thick on a mirror, with no reflection at its front, absorbs 8.8. With only the radiative loss of a perfect absorber with that gap, a film's efficiency would be 14.8%.", "At photon energies where a polarisation has a negative ε₁ and an ε₂ under 0.05, it reflects light and hardly absorbs it, so its k counts as zero in the absorption, the onsets and the efficiency. That holds for a uniform film, and for these smeared lines, which have no far tails. Lines with tails could absorb much of that light, and so could a film of very fine grains, unless all three ε₁ are negative. Counting that k would raise the efficiency from 14.8 to 19.6%.", "The remaining notes are on the crystal's structure and ground state.", "Its volume ends 5% smaller than in the measured structure from which it began. The calculation leaves out thermal and zero-point expansion.", "In our tests on crystals of molecules, so narrow a gap in r²SCAN+rVV10 was typically 25 to 40% narrower than HSE06's, which may itself be too narrow."]}, "run_times": {"this_property": ["HSE06 single point with band energies (38 atoms, 30 k-points, bands at 7 k-points): 33 s on 16 vCPUs (AMD EPYC).", "r²SCAN+rVV10 single point with independent-particle optics (38 atoms, 48 k-points, 12-point k-mesh for the optics, 150 bands, k·p interpolation between the k-points): 25 s on 16 vCPUs (AMD EPYC).", "r²SCAN+rVV10 single point with independent-particle optics (38 atoms, 48 k-points, 1 k-point for the optics, 49 empty bands): 26 s on 16 vCPUs (AMD EPYC).", "Together these used 22 vCPU-minutes."]}}